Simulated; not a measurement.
{"formula": "Lu2Cu2O5", "space_group": "Pna2_1", "property": "refractive index and optical absorption", "method": {"name": "r²SCAN by independent particles, moved to HSE06's gap, without excitons, local fields, phonons or spin–orbit coupling", "program": "dft", "known_error": "We have no test on magnets, and in our tests on 54 other crystals with direct gaps over 1.2 eV, it missed the refractive index measured below the gap by 3% on average."}, "notes": ["r²SCAN puts lutetium's filled 4f level too high, so it may form the valence top here or mix into it, where a real crystal's doesn't.", "The onsets share the error of HSE06's gap. In our tests on nine magnetic oxides of copper, HSE06's gap was always wider than the measured one, by 1.4 eV on average.", "Coordinates of k are in the reciprocal axes of the conventional cell.", "The remaining notes are on the crystal's structure and ground state.", "r²SCAN can choose the wrong magnetic order, or give one to a crystal that really has none."], "caution": "Some of these results are doubtful; see the notes after them.", "structure": {"cell": {"a": 10.689, "b": 3.404, "c": 12.34}, "sites": [["Lu", "4a", 0.0423, 0.2174, 0], ["Lu", "4a", 0.208, 0.2168, 0.3288], ["Cu", "4a", 0.0112, 0.3436, 0.7173], ["Cu", "4a", 0.2382, 0.1516, 0.612], ["O", "4a", 0.0712, 0.2806, 0.5665], ["O", "4a", 0.076, 0.724, 0.3572], ["O", "4a", 0.1248, 0.3255, 0.1645], ["O", "4a", 0.1782, 0.2139, 0.7633], ["O", "4a", 0.1743, 0.7193, 0.9723]], "relaxed_in": "r²SCAN", "starting_structure": "a measured one from the Crystallography Open Database"}, "values": {"refractive_index_at_long_wavelengths": 2.01, "electronic_permittivity": 4.05, "refractive_index_at_589_nm": 2.07, "refractive_index_at_589_nm_by_polarisation": {"along a": 2.11, "along b": 2.0, "along c": 2.09}, "birefringence_at_long_wavelengths": 0.088, "birefringence_at_589_nm": 0.107, "abbe_number": 25, "onset_of_direct_absorption_at_1_per_μm_eV": 3.66, "onset_above_band_gap_eV": 0.03, "onset_of_direct_absorption_at_10_per_μm_eV": 4.27, "direct_absorption_at_589_nm_per_μm": 0, "efficiency_of_an_ideal_solar_cell_0.5_μm_thick_by_direct_absorption_percent": 0.6}, "ground_state": {"method": "r²SCAN", "program": "dft", "energy_above_hull_meV_per_atom": 33, "magnetic_order": "antiferromagnetic"}, "notes_on_the_results": {"notes": ["Every transition is moved up by 2.18 eV, which makes the least direct gap 3.66 eV, as in HSE06. The band gap in HSE06 is 3.63 eV, and without phonons nothing is absorbed between the two.", "The transition across r²SCAN's least direct gap, at a point near k = (0.36, 0, 0.5), is forbidden or nearly so: its Kane energy 2|p|²/m is under 0.01 eV. No transition at that point up to 3.0 eV higher has a mean Kane energy of 1 eV.", "Some polarisation reaches 1 per μm at 3.66 eV, and at 3.93 eV all of them do, a spread of 0.27 eV. By axis, it is first reached at 3.93 eV along a, 3.82 eV along b and 3.66 eV along c.", "Up to 11 eV, the mean ε₂, smoothed, has peaks of 3.4 at 4.8 eV, 1.5 at 5.7 eV and 4.3 at 9.5 eV.", "The shift exceeds the gap that it corrects, so the strength of the absorption near the edge is uncertain. Where that absorption is strong, the index is uncertain too, even at long wavelengths. In a magnet one shift for all transitions is crude, and those within an ion's own shell, which colour many such crystals, are missing.", "The remaining notes are on the crystal's structure and ground state.", "Without a U, the gap in r²SCAN of a compound with moments on an open d shell can be several times too narrow."]}, "run_times": {"this_property": ["HSE06 single point with band energies (36 atoms, 24 k-points, bands at 6 k-points, spin-polarised): 2.8 min on 32 vCPUs (AMD EPYC).", "r²SCAN single point with independent-particle optics, 2 runs (36 atoms, 108 k-points, spin-polarised): 4.9 min (1 k-point for the optics, 85 empty bands) and 62 min (140 empty bands) on 16 vCPUs (AMD EPYC).", "Together these used 19 vCPU-hours."]}}